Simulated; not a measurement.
{"material": "amorphous Si₈₀B₂₀ oxynitride with 72% N", "family": "silicate glasses and oxynitrides", "design": {"base": "Si", "second": "B", "second_percent": 20, "third": null, "third_percent": 0, "fourth": null, "fourth_percent": 0, "nitrogen": 72}, "nominal_atomic_percent": {"B": 8.34, "N": 41.96, "O": 16.32, "Si": 33.37}, "method": "One cell of this glass, which learned potentials quenched from the melt and DFT then relaxed. One cell's values scatter about the glass's. Springs kept the hot anions from pairing. So fast a quench leaves more disorder than a real glass has, and the composition may really crystallise or unmix. VASP then calculated the cells in r²SCAN+rVV10 at one k-point, without spin. A cell counts as relaxed if no force is over 0.15 eV/Å. A learned potential proposes how the ions follow a strain or a field, and directions in which it slides are pinned. That can leave one cell's modulus a fifth too high. The moduli are Voigt's averages, an upper bound. Neighbours are counted within 1.32 times the cation's usual distance to its three nearest anions, and their means are over the cations. The mean bond length averages each kind of bond's median. The formation energy is from the elements' crystals and molecules, whose runs had their own cutoff and k-meshes, with no correction. The electrons' responses are plain r²SCAN's. The spectrum is of independent electrons on a finer mesh, with the empty bands raised by HSE06's shift. Tauc's line is fitted where α is 30,000 to 200,000 per cm, and no gap is given where it ends well below the cells' lowest transitions. The index is at 633 nm, from ε∞ in a finite field, with that spectrum's dispersion.", "check_against_measurements": {"summary": "Against measurements on dense films and bulk glasses of oxides and oxynitrides, this method's mean error, and its root-mean-square error in a change, were: density 1% low and 5% (45 cases); Young's modulus 18% low and 21% (29 cases); index 1% high and 3% (34 cases); dielectric constant κ 3% low and 37% (76 cases); Tauc gap 13% low and 23% (31 cases, and 1 with no value). Over amorphous materials of all sorts, they were 1% high and 2% for 50 bond lengths, and 1% high and 13% for 53 coordination numbers. No formation energy or thermal conductivity was compared.", "properties": {"density": {"bar": "met", "least_change_taken_as_resolved": "12%"}, "Young's modulus": {"bar": "missed, with an error in a change of 21% (23% among films), against a bar of 11% and 64% for predicting no change", "least_change_taken_as_resolved": "26%"}, "refractive index": {"bar": "missed, with an error in a change of 4.1% among films, against a bar of 3.5% and 19% for predicting no change", "least_change_taken_as_resolved": "7%"}, "dielectric constant κ": {"bar": "missed, with an error in a change of 37% (45% among films), against a bar of 15% and 90% for predicting no change", "least_change_taken_as_resolved": "57%"}, "Tauc gap": {"bar": "missed, with an error in a change of 23%, against a bar of 9% and 39% for predicting no change", "least_change_taken_as_resolved": "26%"}, "mean bond length": {"bar": "missed, with an error in a change of 2.7% among films, against a bar of 2% and 22% for predicting no change", "least_change_taken_as_resolved": "4%"}, "mean coordination number": {"bar": "missed, with an error in a change of 13% (15% among films), against a bar of 10% and 69% for predicting no change", "least_change_taken_as_resolved": "17%"}}}, "atoms_in_the_cell": {"B": 8, "N": 42, "O": 15, "Si": 33}, "density_g_per_cm3": 2.749, "youngs_modulus_gpa": 184.166, "mean_coordination": 3.805, "mean_bond_length_angstrom": 1.674, "formation_energy_ev_per_atom": -1.467, "static_dielectric_constant": 6.562, "refractive_index": 1.873, "tauc_gap_ev": 4.584, "bulk_modulus_gpa": 131.607, "shear_modulus_gpa": 72.691, "electronic_dielectric_constant": 3.421, "hse06_gap_between_levels_at_gamma_ev": 3.865, "failures": [], "structure_from_the_learned_potential": {"cubic_cell_side_angstrom": 10.364, "positions_angstrom": {"B": [[7.152, 9.583, 2.843], [5.476, 6.154, 1.052], [3.983, 0.268, 7.242], [5.638, 5.962, 3.43], [9.145, 7.845, 9.436], [0.994, 2.66, 5.728], [0.02, 9.094, 6.175], [4.111, 7.798, 2.295]], "N": [[2.332, 2.414, 5.149], [1.917, 7.362, 4.485], [4.038, 1.098, 8.476], [6.202, 5.54, 2.162], [4.85, 7.45, 1.087], [4.517, 6.883, 3.442], [10.124, 5.797, 5.76], [7.479, 3.095, 0.981], [5.664, 4.719, 7.37], [8.145, 8.927, 9.545], [0.551, 3.377, 6.95], [8.752, 5.248, 0.941], [0.78, 8.01, 6.974], [8.47, 9.094, 2.444], [9.523, 0.798, 0.574], [8.084, 3.964, 6.097], [6.785, 0.977, 9.819], [6.489, 2.083, 7.349], [1.228, 5.604, 0.969], [4.526, 0.778, 5.945], [2.197, 1.789, 0.56], [9.935, 6.826, 3.035], [9.177, 8.689, 5.198], [10.272, 2.975, 4.828], [5.112, 5.638, 10.122], [1.342, 4.84, 3.684], [5.54, 7.785, 8.638], [10.17, 3.258, 9.768], [3.11, 8.736, 2.316], [0.681, 5.612, 8.472], [8.75, 7.138, 8.175], [3.565, 9.226, 7.287], [7.025, 0.512, 2.158], [3.503, 4.997, 5.233], [8.252, 3.922, 3.392], [0.353, 0.063, 6.331], [10.217, 7.458, 10.358], [7.527, 4.245, 8.917], [6.14, 5.355, 4.666], [2.708, 7.363, 9.244], [6.652, 8.669, 6.693], [3.034, 3.579, 2.511]], "O": [[0.309, 3.073, 1.988], [4.879, 1.9, 1.175], [4.447, 6.976, 6.14], [6.101, 2.709, 4.747], [0.567, 9.315, 3.173], [6.604, 9.02, 3.971], [1.215, 9.624, 8.882], [2.498, 3.608, 8.964], [5.158, 3.111, 9.453], [2.506, 9.924, 4.761], [9.224, 0.752, 8.365], [1.358, 1.573, 8.47], [9.382, 1.254, 3.189], [7.375, 0.534, 5.426], [3.677, 1.179, 3.216]], "Si": [[5.777, 4.559, 9.092], [8.771, 0.347, 2.024], [0.607, 6.231, 4.303], [5.006, 8.266, 7.097], [5.646, 1.712, 8.768], [9.756, 4.137, 5.947], [7.267, 8.098, 8.249], [7.537, 9.276, 5.343], [0.4, 0.375, 7.933], [8.597, 3.901, 10.188], [1.584, 4.394, 2.077], [1.27, 6.509, 9.835], [8.379, 0.265, 9.643], [6.109, 1.462, 5.815], [5.019, 5.318, 5.98], [0.924, 3.905, 8.514], [6.477, 1.654, 1.039], [7.118, 3.672, 7.39], [0.406, 2.055, 0.514], [9.99, 6.372, 1.343], [2.085, 8.889, 3.571], [9.6, 2.819, 3.353], [10.207, 6.616, 7.295], [2.094, 8.544, 8.042], [3.23, 0.974, 4.759], [7.155, 3.976, 4.673], [2.726, 1.977, 9.231], [2.682, 3.867, 4.249], [3.426, 2.038, 1.861], [3.407, 6.653, 4.689], [7.571, 4.523, 1.943], [9.598, 8.459, 3.521], [4.394, 7.219, 9.804]]}}, "structure_relaxed_by_dft": {"cubic_cell_side_angstrom": 10.361, "positions_angstrom": {"B": [[7.14, 9.572, 2.834], [5.476, 6.166, 1.063], [3.963, 0.271, 7.238], [5.649, 5.991, 3.437], [9.148, 7.841, 9.436], [0.989, 2.646, 5.73], [0.02, 9.104, 6.165], [4.128, 7.835, 2.295]], "N": [[2.335, 2.41, 5.15], [1.909, 7.362, 4.483], [4.024, 1.102, 8.467], [6.211, 5.562, 2.168], [4.855, 7.472, 1.09], [4.522, 6.904, 3.443], [10.13, 5.786, 5.759], [7.463, 3.098, 0.985], [5.673, 4.724, 7.37], [8.14, 8.918, 9.549], [0.548, 3.367, 6.952], [8.749, 5.247, 0.943], [0.777, 8.013, 6.97], [8.461, 9.079, 2.443], [9.513, 0.796, 0.57], [8.083, 3.959, 6.098], [6.78, 0.977, 9.81], [6.475, 2.079, 7.345], [1.226, 5.591, 0.967], [4.527, 0.766, 5.943], [2.195, 1.776, 0.576], [9.927, 6.81, 3.037], [9.17, 8.691, 5.192], [10.272, 2.969, 4.822], [5.11, 5.64, 10.128], [1.356, 4.836, 3.68], [5.541, 7.789, 8.631], [10.164, 3.255, 9.774], [3.134, 8.773, 2.332], [0.684, 5.605, 8.465], [8.748, 7.14, 8.16], [3.558, 9.225, 7.288], [7.022, 0.507, 2.149], [3.516, 4.998, 5.222], [8.259, 3.923, 3.394], [0.362, 0.07, 6.33], [10.217, 7.443, 10.351], [7.526, 4.242, 8.916], [6.154, 5.381, 4.671], [2.715, 7.352, 9.237], [6.65, 8.682, 6.69], [3.04, 3.559, 2.508]], "O": [[0.308, 3.061, 1.991], [4.872, 1.873, 1.155], [4.446, 6.976, 6.148], [6.085, 2.732, 4.752], [0.564, 9.297, 3.156], [6.593, 9.008, 3.969], [1.21, 9.622, 8.886], [2.494, 3.606, 8.979], [5.149, 3.113, 9.45], [2.475, 9.942, 4.759], [9.215, 0.746, 8.358], [1.341, 1.583, 8.492], [9.373, 1.241, 3.188], [7.366, 0.545, 5.402], [3.721, 1.191, 3.234]], "Si": [[5.774, 4.558, 9.095], [8.769, 0.332, 2.019], [0.61, 6.218, 4.301], [4.998, 8.28, 7.091], [5.63, 1.708, 8.765], [9.753, 4.125, 5.942], [7.263, 8.095, 8.242], [7.53, 9.282, 5.332], [0.4, 0.379, 7.93], [8.592, 3.897, 10.188], [1.599, 4.384, 2.074], [1.275, 6.498, 9.832], [8.368, 0.26, 9.637], [6.097, 1.469, 5.81], [5.025, 5.324, 5.981], [0.916, 3.892, 8.519], [6.474, 1.648, 1.031], [7.12, 3.659, 7.392], [0.405, 2.042, 0.507], [9.988, 6.369, 1.343], [2.087, 8.895, 3.57], [9.595, 2.806, 3.352], [10.206, 6.615, 7.29], [2.093, 8.543, 8.038], [3.238, 0.975, 4.765], [7.155, 3.99, 4.673], [2.729, 1.969, 9.245], [2.687, 3.86, 4.248], [3.434, 2.019, 1.865], [3.404, 6.655, 4.676], [7.566, 4.526, 1.948], [9.59, 8.443, 3.516], [4.402, 7.224, 9.808]]}}, "run_times": ["melt and quench on the learned potential PET-MAD-S 1.6 (with VASP's single points, to correct its pressure), 6 runs (98 to 103 atoms): 6,531 to 7,453 s each on 4 vCPUs (AMD EPYC).", "r²SCAN+rVV10 relaxation in VASP, 6 runs (98 to 103 atoms): 173 to 989 s each on 16 vCPUs (AMD EPYC, Intel Xeon).", "r²SCAN response to a field in VASP, 4 runs (98 to 103 atoms): 628 to 1,285 s each on 16 vCPUs (AMD EPYC).", "r²SCAN+rVV10 force constants in VASP, 4 runs (98 to 103 atoms): 352 to 701 s each on 16 vCPUs (AMD EPYC, Intel Xeon).", "r²SCAN+rVV10 elastic constants in VASP, 6 runs (98 to 103 atoms): 517 to 2,594 s each on 16 vCPUs (AMD EPYC, Intel Xeon).", "HSE06 levels in VASP, 4 runs (98 to 103 atoms): 84 to 173 s each on 16 vCPUs (AMD EPYC, Intel Xeon).", "r²SCAN optical spectrum in VASP, 4 runs (98 to 103 atoms): 356 to 730 s each on 16 vCPUs (AMD EPYC, Intel Xeon)."]}